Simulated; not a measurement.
{"formula": "Tb2MgPd2", "space_group": "P4/mbm", "property": "Bader charges", "method": {"name": "r²SCAN, with Bader's analysis of the density", "program": "our DFT code", "known_error": "In our tests on ten compounds of lanthanides with 4f in the core, our DFT code's charge on the lanthanide was 0.03 to 0.08 e higher than VASP's, and no other element's differed by more."}, "notes": ["A Bader charge is not an oxidation state: in a salt it's usually smaller, and in an alloy it also counts how the atoms share the space.", "Our own script averages the atoms' charges, and gives any maximum of the density on a bond between two like atoms of a non-metal or metalloid to those atoms.", "Electrons between the atoms, as in an electride, count as an atom's unless the density has a maximum there.", "The remaining notes are on the crystal's structure and ground state.", "Tb is calculated as trivalent, with its 4f electrons held in the core, so their moment and levels are left out. Its PAW file is pslibrary's, regenerated with an added f projector that was set by agreement with VASP."], "values": {"mean_charges_e": {"Tb": 1.45, "Mg": 1.03, "Pd": -1.97}, "mean_basin_volumes_Å3": {"Tb": 18.5, "Mg": 12.4, "Pd": 30.8}}, "structure": {"cell": {"a": 7.661, "c": 3.783}, "sites": [["Tb", "4g", 0.1693, 0.6693, 0], ["Mg", "2b", 0, 0, 0.5], ["Pd", "4h", 0.3685, 0.8685, 0.5]], "relaxed_in": "r²SCAN", "starting_structure": "a measured one from the Crystallography Open Database"}, "ground_state": {"method": "r²SCAN", "program": "our DFT code", "energy_above_hull_meV_per_atom": 0, "magnetic_order_without_4f_moments": "none"}, "run_times": {"this_property": ["Our DFT code, r²SCAN single point with Bader charges (10 atoms, 400 k-points): 30 s on 4 vCPUs (AMD EPYC)."]}}